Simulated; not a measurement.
{"formula": "BaGa12O19", "space_group": "P6_3mc", "property": "band gap", "method": {"name": "HSE06, without phonons or spin–orbit coupling, but for the values that name the coupling", "program": "dft"}, "notes": ["HSE06's band edges were sought on its k-mesh, at points where the ground state's bands lie at or near their edges, and where its own levels pointed to a narrower gap. So a place that symmetry doesn't fix is usually taken from those bands, and is only rough.", "Coordinates of k are in the reciprocal axes of the conventional cell."], "values": {"band_gap_eV": 4.09, "gap_type": "indirect, but nearly direct", "valence_top_at": "near k = (0.08, 0, 0)", "conduction_bottom_at": "Γ", "least_direct_gap_eV": 4.11, "least_direct_gap_at": "Γ", "band_gap_with_spin_orbit_eV": 4.09}, "structure": {"cell": {"a": 5.808, "c": 23.004}, "sites": [["Ba", "2b", "1/3", "2/3", -0.0004], ["Ga", "2a", 0, 0, 0.0109], ["Ga", "2a", 0, 0, 0.2511], ["Ga", "2b", "1/3", "2/3", 0.2782], ["Ga", "2b", "1/3", "2/3", 0.4402], ["Ga", "2b", "1/3", "2/3", 0.5616], ["Ga", "2b", "1/3", "2/3", 0.7237], ["Ga", "6c", 0.1675, 0.8325, 0.8594], ["Ga", "6c", 0.169, 0.831, 0.143], ["O", "2a", 0, 0, 0.1011], ["O", "2a", 0, 0, 0.3977], ["O", "2b", "1/3", "2/3", 0.196], ["O", "2b", "1/3", "2/3", 0.8056], ["O", "6c", 0.1549, 0.8451, 0.6984], ["O", "6c", 0.1557, 0.8443, 0.3021], ["O", "6c", 0.182, 0.818, 0.502], ["O", "6c", 0.4972, 0.5028, 0.1029], ["O", "6c", 0.4977, 0.5023, 0.8991]], "relaxed_in": "r²SCAN", "starting_structure": "a calculated one from the Materials Project"}, "ground_state": {"method": "r²SCAN", "program": "dft", "energy_above_hull_meV_per_atom": 0, "band_gap_eV": 3.0, "magnetic_order": "none"}, "notes_on_the_results": {"notes": ["At their nearest, the two edges' k-points lie 0.10 Å⁻¹ apart.", "Spin–orbit coupling doesn't change the gap in r²SCAN on this structure, and so is taken not to change HSE06's."], "on_the_method": {"known_error": "In our tests on crystals other than halides to which it gave 4 to 6 eV, HSE06 missed 14 measured band gaps by 0.4 eV on average, nearly always too narrow, and 28 edges of absorption by as much, either way."}}, "run_times": {"this_property": ["HSE06 single point with band energies, 2 runs (64 atoms, 16 k-points): 70 s (bands at 1 k-point) and 97 s (bands at 4 k-points) on 32 vCPUs (AMD EPYC).", "r²SCAN+SOC single point with band energies (64 atoms, 16 k-points, with a search for the band edges over many further k-points): 5.3 min on 16 vCPUs (AMD EPYC).", "Together these used 2.9 vCPU-hours.", "Of these, the runs added for a study of the band edges with spin–orbit coupling (methods run: r²SCAN+SOC) used 85 vCPU-minutes.", "A calculation may also rest on runs that weren't added for it."]}}